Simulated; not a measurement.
{"material": "amorphous SrTiO₃", "defect": "interstitial H", "method": "These results are calculated by density functional theory, in the hybrid HSE06 unless a key names another functional. The film is modelled by 6 periodic cells, with no surface, which were chosen from 8 for a low energy and a wide gap. First the learned potential PET-MAD-S 1.6 quenched them from the melt at about 60 K/ps, with springs to keep hot anions from pairing. r²SCAN then aged each by keeping whichever of over 100 local disturbances lowered it, and r²SCAN+rVV10 relaxed it to zero stress. Plain r²SCAN then relaxed its atoms once more. Each site is a random hollow of a cell. The film only relaxes about the defect, and isn't melted or annealed with it, so an impurity that was there during growth may be bonded otherwise. The search can move the defect by a bond or more, and to another place at each charge. Our plane-wave PAW DFT code relaxed each charge at fixed volume and spin, first in r²SCAN (500 eV) from distorted starts and from the neighbouring charges' structures, and then in HSE06 (450 eV) from the best of those, at Γ. Spin–orbit coupling and zero-point motion are left out. Charged cells have Kumagai and Oba's correction, and vertical levels that of Gake et al., both in our own code, with the film's dielectric constants from perturbation theory in r²SCAN, at Γ in one to three of its cells. A carrier that is trapped away from the defect gets a point charge of its own, even in a neutral cell. Where such a neutral has one pair and no spin, the defect's point charge is shifted by the dipole of the ions' moves. With a distant carrier the correction is rough, and can be off by more than the error stated below.", "known_error": "In our tests, mostly on vacancies, H and main-group guests in oxides and nitrides, a site's thermodynamic level in HSE06 moved by 0.05 eV in VASP at the same structures (root mean square), by 0.2 in a cell four times as large, and by 0.2 with 60% more starts, which moved a mean of six sites by 0.1. Most hardly moved, and a few by 1 eV or more. Those starts moved HSE06's vertical levels by 0.4 eV, and formation energies in both HSE06 and r²SCAN by 0.2, apart from two sites in Si₃N₄. Where we compared them, HSE06's gaps of such cells lay from about 1.5 eV under measured ones (SiO₂ and AlN) to about 1 over (Nb₂O₅), so whether a level near an edge is in a real film's gap isn't settled.", "check_against_measurements": "In HSE06, eleven vertical levels in amorphous oxides were 0.9 eV from measured absorption, photoemission and detrapping energies (root mean square), which misses our bar of 0.6, though an absorption also has the attraction that these leave out. The error in a change was 1.2 eV, against 2.1 for predicting none. HSE06's thermodynamic levels in two silicate glasses failed against redox potentials in melts: under 80% of pairs were in order, and changes were worse than predicting none. A melt compensates each charge and these cells don't, and the errors follow the defect's charge, by about 1 eV for each unit.", "definitions": "A level is the Fermi level at which two relaxed charges are equal in energy, whatever barrier lies between them. A vertical level keeps the atoms of its first charge, and has no attraction between electron and hole. Each method's edges are its own highest filled and lowest empty levels of the same cell with nothing added. They can be tail states, and they and the film's own traps can lie on the miscoordinated atoms that a fast quench leaves. U is the level at which a charge gains an electron less that at which it loses one. It is given only at sites where every carrier is on or beside the defect, so its mean needn't be the difference of the mean levels. A carrier counts as spread if under about half of it lies in a sphere of 15 atoms' volume. So small a cell can't hold a shallow, hydrogen-like state. A state with no unpaired electron is spin-restricted. Each method has its own state of each charge, which is the lowest that it found before any correction, except that one with a spread carrier has to be 0.7 eV lower to count, and one with a carrier trapped elsewhere 0.5 eV. Charges that weren't tried can be lower, as the film itself can trap further carriers. A bond is any contact within 0.45 Å of the covalent radii's sum that no third atom bridges at over 80°. But two cations, or two anions, that have two N or O neighbours in common count as bonded only if they share a filled orbital near the gap. Formation energies have the Fermi level at the method's own valence edge, and exchange atoms with H₂ molecules. They leave out what the glass itself gained, where undoing the defect shows a gain. An atom's spin or share is that in its Voronoi cell. Where a state lists contacts between the film's cations, two that have an N or O neighbour in common appear only if they share a filled orbital near the gap. A real bond can be missing from that list.", "charges_tried": ["+1", "0", "−1"], "site": "5 of 6", "place_angstrom": [3.37, 0.45, 2.39], "the_host_cells_atoms_by_number_of_bonds_in_r2scan": {"O": {"3": 14, "4": 40, "5": 9}, "Sr": {"4": 1, "6": 6, "7": 7, "8": 6, "9": 1}, "Ti": {"4": 6, "5": 13, "6": 2}}, "structure_before_relaxing_made_from_the_r2scan_host": {"lattice_angstrom": [[11.443, -0.013, 0.258], [-0.013, 11.755, 0.072], [0.257, 0.072, 11.609]], "positions_angstrom": {"O1": [4.34, 10.7, 6.06], "O2": [10.45, 4.38, 7.24], "O3": [7.35, 6.31, 5.52], "O4": [7.65, 3.07, 11.07], "O5": [8.43, 11.63, 3.08], "O6": [7.94, 4.73, 8.48], "O7": [0.7, 8.06, 2.17], "O8": [5.87, 0.9, 9.44], "O9": [1.6, 5.86, 6.23], "O10": [5.64, 9.7, 1.68], "O11": [1.73, 10.76, 7.33], "O12": [8.86, 8.79, 3.14], "O13": [4.1, 3.38, 1.82], "O14": [6.1, 6.74, 1.42], "O15": [4.25, 10.27, 8.9], "O16": [2.01, 8.02, 4.52], "O17": [1.62, 9.99, 0.01], "O18": [11.07, 3.3, 2.22], "O19": [4.12, 8.38, 11.64], "O20": [3.61, 1.68, 7.8], "O21": [8.29, 1.1, 8.62], "O22": [6.29, 0.63, 0.4], "O23": [1.92, 2.21, 3.44], "O24": [10.92, 5.05, 10.88], "O25": [8.32, 4.06, 1.99], "O26": [9.1, 7.48, 9.55], "O27": [6.93, 8.7, 7.88], "O28": [6.78, 1.25, 5.83], "O29": [1.42, 7.29, 11.26], "O30": [10.83, 2.08, 9.35], "O31": [1.5, 4.2, 8.92], "O32": [3.28, 1.31, 10.6], "O33": [2.77, 9.96, 2.52], "O34": [6.41, 3.87, 4.33], "O35": [11.38, 11.18, 10.35], "O36": [10.83, 11.77, 7.63], "O37": [3.12, 6.99, 1.96], "O38": [9.72, 2.62, 4.62], "O39": [10.05, 9.52, 0.48], "O40": [3.29, 8.16, 7.22], "O41": [9.75, 6.94, 1.4], "O42": [9.05, 0.6, 10.99], "O43": [6.82, 9.38, 10.59], "O44": [9.16, 10.25, 9.05], "O45": [3.76, 3.14, 5.32], "O46": [4.75, 3.79, 9.49], "O47": [4.45, 5.95, 5.08], "O48": [1.23, 6.91, 8.7], "O49": [-0.01, 8.61, 6.85], "O50": [5.95, 3.65, 6.85], "O51": [1.03, 10.86, 4.77], "O52": [1.07, 2.55, 6.78], "O53": [9.89, 10.51, 5.44], "O54": [0.07, 0.87, 0.72], "O55": [2.14, 4.75, 11.5], "O56": [11.34, 10.33, 2.57], "O57": [6.95, 10.01, 5.02], "O58": [4.85, 1.55, 3.76], "O59": [4.7, 8.03, 3.62], "O60": [6.16, 5.99, 10.2], "O61": [2.41, 4.99, 3.53], "O62": [5.42, 6.05, 7.55], "O63": [10.15, 5.37, 3.9], "Sr64": [5.04, 10.84, 3.7], "Sr65": [5.62, 8.16, 5.9], "Sr66": [10.92, 0.76, 3.5], "Sr67": [7.92, 6.43, 3.09], "Sr68": [4.25, 5.22, 0.27], "Sr69": [1.53, 0.77, 8.87], "Sr70": [3.31, 4.34, 7.3], "Sr71": [9.17, 6.46, 7.28], "Sr72": [0.46, 4.13, 4.95], "Sr73": [6.42, 2.5, 1.97], "Sr74": [8.48, 2.77, 6.85], "Sr75": [2.6, 0.95, 5.59], "Sr76": [4.97, 7.93, 9.34], "Sr77": [6.53, 11.28, 7.51], "Sr78": [7.78, 10.48, 0.9], "Sr79": [8.44, 5.74, 11.17], "Sr80": [11.22, 8.72, 9.87], "Sr81": [4.69, 10.92, 11.26], "Sr82": [1.95, 2.4, 0.84], "Sr83": [0.48, 5.67, 1.74], "Sr84": [10.16, 2.73, 11.69], "Ti85": [7.4, 1.41, 10.54], "Ti86": [1.54, 7.42, 6.98], "Ti87": [4.41, 1.97, 9.35], "Ti88": [3.33, 3.31, 3.5], "Ti89": [9.64, 3.79, 3.23], "Ti90": [9.81, 0.26, 9.21], "Ti91": [7.98, 8.91, 9.33], "Ti92": [11.54, 3.4, 8.27], "Ti93": [1.34, 9.54, 3.39], "Ti94": [11.37, 10.42, 6.56], "Ti95": [3.36, 10.01, 7.39], "Ti96": [6.2, 4.89, 8.77], "Ti97": [5.63, 2.43, 5.22], "Ti98": [8.51, 10.29, 4.24], "Ti99": [2.12, 8.31, 0.69], "Ti100": [4.94, 8.05, 1.75], "Ti101": [3.2, 6.8, 3.87], "Ti102": [0.03, 10.91, 0.3], "Ti103": [1.11, 5.52, 10.19], "Ti104": [10.31, 8.51, 1.99], "Ti105": [5.98, 5.17, 5.72], "H106": [3.37, 0.45, 2.39]}}, "gap_in_hse06_ev": 4.97, "gap_in_r2scan_ev": 3.64, "levels": [{"charges": "+1/0", "above_valence_edge_in_hse06_ev": 3.84, "below_conduction_edge_in_hse06_ev": 1.13, "above_valence_edge_in_r2scan_ev": 3.3, "notes_on_hse06": ["Here the spin changes on the atoms beside the H, and hardly on the H itself."]}, {"charges": "0/−1", "above_valence_edge_in_hse06_ev": 3.79, "below_conduction_edge_in_hse06_ev": 1.17, "above_valence_edge_in_r2scan_ev": 2.7, "notes_on_hse06": ["Here the spin changes on the atoms beside the H, and hardly on the H itself."]}, {"charges": "+1/−1", "above_valence_edge_in_hse06_ev": 3.82, "below_conduction_edge_in_hse06_ev": 1.15, "above_valence_edge_in_r2scan_ev": 3.0}], "vertical_levels": [{"from_charge": "0", "to_charge": "+1", "above_valence_edge_in_hse06_ev": 2.18, "below_conduction_edge_in_hse06_ev": 2.79}, {"from_charge": "−1", "to_charge": "0", "above_valence_edge_in_hse06_ev": 0.73, "below_conduction_edge_in_hse06_ev": 4.24}], "u_by_charge_in_hse06_ev": {"0": -0.05}, "states_in_hse06": [{"charge": "+1", "unpaired_electrons": 0, "carriers": "on or beside the defect", "lowest_of_the_charges_tried_at_fermi_levels": "below 3.82 eV", "formation_energy_in_hse06_ev": -3.19, "formation_energy_in_r2scan_ev": -2.34, "correction_included_in_hse06_ev": 0.12, "bonds_of_the_added_H": "O at 0.96 Å", "unpaired_electrons_tried_in_either_method": [0], "starts": {"HSE06": 1, "r²SCAN": 30}, "largest_force_ev_per_angstrom": 0.012, "relaxed_positions_of_atoms_that_moved_over_0.15_angstrom": {"O13": [4.09, 3.4, 1.99], "O45": [3.82, 3.03, 5.18], "O47": [4.43, 5.86, 4.94], "O58": [5.09, 1.26, 3.65], "O61": [2.21, 5.15, 3.54], "Sr64": [5.02, 10.59, 3.73], "Sr72": [0.32, 4.26, 5.01], "Ti88": [3.16, 3.59, 3.54], "H106": [4.37, 1.6, 3.11]}}, {"charge": "0", "unpaired_electrons": 1, "carriers": "on or beside the defect", "formation_energy_in_hse06_ev": 0.65, "formation_energy_in_r2scan_ev": 0.95, "bonds_of_the_added_H": "O at 0.97 Å", "atoms_with_most_spin": [{"atom": "Ti93", "spin": 0.86, "from_the_added_atom_angstrom": 2.4, "bonds": "O at 1.96, O at 1.97, O at 2.01, O at 2.03, O at 2.11 Å"}], "unpaired_electrons_tried_in_either_method": [1], "starts": {"HSE06": 1, "r²SCAN": 24}, "largest_force_ev_per_angstrom": 0.026, "relaxed_positions_of_atoms_that_moved_over_0.15_angstrom": {"O17": [1.78, 10.06, 0.38], "O33": [2.81, 10.57, 2.98], "O35": [11.52, 11.12, 10.44], "O51": [0.87, 11.03, 4.87], "O53": [9.8, 10.44, 5.57], "Sr64": [5.21, 10.99, 3.72], "Ti93": [1.23, 9.54, 3.54], "H106": [2.66, -1.09, 1.96]}}, {"charge": "−1", "unpaired_electrons": 0, "lowest_of_the_charges_tried_at_fermi_levels": "above 3.82 eV", "formation_energy_in_hse06_ev": 4.44, "formation_energy_in_r2scan_ev": 3.65, "correction_included_in_hse06_ev": 0.1, "bonds_of_the_added_H": "Sr at 2.42, Sr at 2.42, Sr at 2.58 Å", "other_minima": [{"uncorrected_energy_over_this_in_hse06_ev": 0.41, "unpaired_electrons": 2, "carriers": "some trapped elsewhere in the film"}], "unpaired_electrons_tried_in_either_method": [0, 2], "starts": {"HSE06": 2, "r²SCAN": 24}, "largest_force_ev_per_angstrom": 0.028, "relaxed_positions_of_atoms_that_moved_over_0.15_angstrom": {"O7": [0.58, 7.96, 2.24], "O13": [4.1, 3.53, 1.97], "O18": [10.96, 3.22, 2.29], "O23": [1.91, 2.34, 3.52], "O25": [8.23, 3.96, 2.06], "O28": [6.83, 1.37, 6.0], "O33": [2.65, 9.68, 2.42], "O58": [5.03, 1.46, 3.91], "O61": [2.27, 5.11, 3.61], "Sr64": [4.84, 10.84, 3.56], "Sr82": [2.18, 2.15, 0.93], "Ti88": [3.24, 3.53, 3.57], "H106": [3.72, 0.43, 1.61]}}]}